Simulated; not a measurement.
{"material": "amorphous SiO₂/largely crystalline HfO₂ with an oxide layer of 75% Ti and 25% Hg", "family": "dipole layers between amorphous silica and largely crystalline hafnia", "design": {"dopant": "Ti", "codopant": "Hg", "share": 25}, "added_cations_1e14_per_cm2": {"Hg": 1.81, "Ti": 5.44}, "method": "Learned potentials made this structure. NEP89 quenched the two films, and PET-MAD relaxed them, and then, with every mass set to 25 u, melted the middle of the stack at 5000 K, held it at 3200 K for 4.5 ps, cooled it to 1400 K in 9 ps and then to 100 K, and relaxed it. r²SCAN at 500 eV (PAW, Γ point, dipole correction) then relaxed it for up to 12 steps, towards 0.12 eV/Å. Atoms tagged 0 stayed where the potentials put them, and those tagged 2 moved as one body. The undoped stacks' and crystalline oxides' values were calculated beforehand in the DFT code, with the same PAW files. A threshold shift is the vacuum step of a blank, which is the same stack with a layer of HfO₂, less this stack's.", "check_against_measurements": "This method missed its check: for six elements, differences between mean shifts were 0.32 V off, where 0.25 was allowed and predicting no change gives 0.44. That supports a large change's direction, and not its size. The other quantities are unchecked. No measured shift was compared for Hg. Measured with Ti alone, in other stacks: about +0.25 V for 1 nm of its oxide (Maeng et al., Applied Physics Letters 96, 082905, 2010).", "limits": "There is no silicon channel, gate metal or fixed charge, and the layer was put at the interface by hand. The potentials have no explicit long-range electrostatics. PET-MAD's energies favour large dipoles more than r²SCAN's do, so it probably exaggerates differences between layers. The slab's free faces can set its gap. The melt's height is fixed by an assumed volume for each oxide, which the added thickness mostly repeats.", "note": "This is one small glass. Its step scatters from glass to glass by 0.6 to 1.2 V, depending on the layer, so only the mean of many is a prediction. A state's shares are as the DFT code divides it among the atoms, and another division would give other shares.", "zero_of_the_shifts": "The blank only adds HfO₂ to HfO₂, which should shift nothing, yet its vacuum step lies 0.26 ± 0.05 V from that of the stack with no layer, for an unknown cause. So the zero of these shifts is unsure by about that much, and those from the blank were mostly more negative than the measured ones.", "threshold_shift_of_all_cells_V": {"mean": -0.39, "standard_error": 0.068, "cells": 112, "mean_from_the_stack_with_no_layer": -0.12}, "r2SCAN": {"vacuum_step_hafnia_less_silica_eV": -1.567, "slab_gap_eV": 3.35, "highest_filled_state_shares": {"O": 0.88, "Si": 0.01, "Hf": 0.03, "Ti": 0.01, "Hg": 0.08}, "lowest_empty_state_shares": {"O": 0.18, "Si": 0.0, "Hf": 0.02, "Ti": 0.8, "Hg": 0.0}, "threshold_shift_V": 0.047, "largest_force_left_eV_per_angstrom": 0.114, "dopants": {"Hg": {"effective_coordination_number": 2.0, "oxygen_bond_angstrom": 1.988, "share_of_its_oxygens_on_Si": 0.5, "share_of_its_oxygens_on_Hf": 0.25}, "Ti": {"effective_coordination_number": 4.24, "oxygen_bond_angstrom": 1.856, "share_of_its_oxygens_on_Si": 0.3, "share_of_its_oxygens_on_Hf": 0.4}}, "Si_O_Si_bridges": 44, "oxygens_on_one_Si": 8, "O_O_bonds": 0}, "structure_from_the_learned_potentials": {"cell_angstrom": [10.5, 10.5, 29.0], "elements": "O Si O Si O O O Si O O Si Si O O Si Si O Si O Si O O O O O O Si O O Si Si O Si O O O O O O O O O Si O Si Si Si Si O O O O O O O O Si Si O O O O Si Si O O Si O O O O Si O O Hf O Hf O O O O O O O Hf Hf O Hf O O O O O O O O O O O Hf O Hf O O O Hf Hf O Hf O Hf O O O O Hf O O O O O Hf Hf Hf O Hf O Hf O O O O O Hf Hf O Hf Hf Hf O Hf O Hf O O O O O O Ti Hg O O O O O Ti Ti O O Ti O Hg O Ti Ti", "tags": "1001101011100111000101100011100111001000000110010111100010001011001111101211211111111112221221112222222121112221222121212221111122212112222111221111111111111111111111", "positions_angstrom": [[8.098, 1.886, 11.041], [8.084, 5.656, 6.58], [2.458, 1.23, 7.776], [1.085, 5.223, 13.707], [4.238, 6.16, 9.912], [4.621, 7.228, 5.485], [2.279, 3.006, 9.907], [8.967, 0.831, 7.164], [3.988, 7.672, 12.03], [5.886, 8.021, 10.295], [1.635, 2.042, 11.087], [7.81, 8.662, 6.781], [7.625, 8.585, 8.414], [8.274, 6.404, 10.644], [2.393, 7.488, 12.203], [6.604, 9.193, 9.527], [8.011, 5.58, 8.208], [2.859, 3.557, 5.747], [8.404, 7.239, 6.253], [7.38, 5.309, 11.46], [5.014, 1.647, 7.222], [8.549, 0.236, 13.02], [1.507, 3.7, 14.038], [6.356, 9.006, 6.149], [0.539, 3.223, 7.944], [4.599, 8.04, 7.948], [6.65, 2.661, 10.973], [9.61, 4.324, 10.033], [6.072, 6.074, 12.038], [5.016, 5.669, 5.899], [3.93, 6.607, 8.374], [7.242, 10.014, 10.756], [1.238, 7.385, 9.23], [2.262, 6.27, 13.288], [9.648, 1.973, 6.215], [4.716, 5.544, 7.476], [1.413, 0.702, 10.218], [10.43, 6.488, 8.932], [6.643, 5.344, 5.815], [5.637, 10.237, 8.738], [2.336, 6.854, 8.132], [2.965, 3.714, 7.358], [6.07, 1.26, 8.369], [6.781, 4.188, 10.46], [5.053, 6.939, 11.089], [10.417, 3.417, 6.425], [4.815, 8.59, 6.419], [8.612, 0.763, 14.55], [9.85, 0.458, 8.458], [5.462, 9.772, 13.6], [9.762, 10.094, 10.863], [0.203, 2.645, 11.657], [1.714, 7.172, 10.764], [3.967, 4.629, 5.152], [7.546, 1.38, 7.722], [0.984, 8.976, 9.024], [8.446, 0.328, 11.429], [3.644, 0.997, 6.634], [3.87, 9.921, 6.204], [9.304, 4.615, 6.195], [5.95, 2.624, 12.458], [1.226, 3.705, 5.443], [9.094, 5.731, 9.399], [9.86, 4.041, 11.606], [8.76, 9.914, 6.376], [3.258, 1.998, 5.387], [0.252, 10.288, 9.606], [4.984, 9.938, 16.377], [5.798, 2.037, 9.754], [8.396, 4.375, 12.378], [2.548, 1.731, 12.37], [2.073, 2.758, 8.31], [8.475, 4.845, 16.599], [3.208, 9.169, 22.027], [8.531, 3.749, 18.34], [8.4, 7.783, 20.216], [1.456, 8.055, 22.312], [1.314, 7.788, 20.011], [1.51, 0.016, 19.919], [0.319, 5.829, 14.999], [10.177, 10.07, 18.238], [3.208, 4.823, 18.205], [4.963, 2.55, 20.177], [10.433, 5.065, 18.04], [3.222, 1.11, 19.706], [3.194, 6.343, 19.705], [6.756, 2.702, 18.223], [10.207, 0.142, 23.415], [8.455, 4.239, 23.841], [4.954, 4.239, 23.848], [6.227, 5.328, 17.794], [8.458, 1.434, 23.79], [1.458, 9.493, 23.839], [4.928, 0.001, 19.887], [3.722, 2.22, 17.952], [1.444, 5.27, 19.983], [10.206, 9.169, 22.026], [8.455, 9.491, 23.841], [4.956, 6.682, 23.791], [3.208, 5.389, 23.417], [10.203, 1.392, 21.83], [3.208, 0.138, 23.418], [1.453, 6.683, 23.784], [8.413, 2.52, 20.197], [1.452, 1.435, 23.787], [10.211, 1.049, 19.732], [10.182, 6.352, 19.726], [10.111, 2.505, 18.337], [6.706, 0.14, 23.417], [3.209, 3.919, 22.026], [8.454, 2.804, 22.315], [8.472, 10.496, 20.08], [6.702, 3.92, 22.028], [3.208, 1.392, 21.835], [4.957, 9.49, 23.844], [1.44, 3.778, 18.419], [6.701, 6.643, 21.835], [3.123, 10.308, 17.986], [6.704, 9.171, 22.025], [1.621, 2.548, 20.049], [10.206, 6.642, 21.831], [8.455, 8.055, 22.315], [6.705, 5.388, 23.419], [1.517, 9.009, 18.344], [5.02, 7.8, 20.17], [8.405, 9.082, 18.602], [2.56, 0.859, 15.277], [4.995, 9.086, 18.436], [1.459, 4.241, 23.841], [3.207, 6.642, 21.833], [4.96, 1.433, 23.793], [4.975, 5.246, 20.011], [8.457, 6.68, 23.785], [4.989, 3.832, 18.543], [6.637, 6.469, 19.678], [10.207, 3.917, 22.026], [4.956, 8.052, 22.316], [1.458, 2.804, 22.313], [10.207, 5.389, 23.414], [3.315, 7.782, 18.296], [6.759, 1.218, 19.722], [6.694, 7.843, 18.18], [4.955, 2.802, 22.318], [6.705, 1.394, 21.833], [1.831, 8.882, 12.816], [1.435, 2.947, 16.57], [7.868, 10.071, 15.391], [6.323, 4.682, 14.885], [8.362, 5.237, 19.691], [1.226, 2.183, 15.028], [1.435, 8.644, 14.761], [7.733, 2.134, 14.706], [5.912, 7.457, 15.432], [10.142, 1.198, 14.919], [6.802, 10.319, 18.24], [0.258, 5.172, 12.314], [6.212, 2.967, 14.301], [3.927, 1.023, 16.414], [9.672, 7.436, 18.095], [4.977, 2.136, 15.389], [6.874, 5.982, 16.061], [0.997, 8.15, 16.604], [3.964, 0.372, 12.817], [8.403, 7.106, 15.73], [6.187, 9.231, 15.103], [9.788, 6.286, 16.453]]}, "structure_after_r2SCAN": {"cell_angstrom": [10.5, 10.5, 29.0], "elements": "O Si O Si O O O Si O O Si Si O O Si Si O Si O Si O O O O O O Si O O Si Si O Si O O O O O O O O O Si O Si Si Si Si O O O O O O O O Si Si O O O O Si Si O O Si O O O O Si O O Hf O Hf O O O O O O O Hf Hf O Hf O O O O O O O O O O O Hf O Hf O O O Hf Hf O Hf O Hf O O O O Hf O O O O O Hf Hf Hf O Hf O Hf O O O O O Hf Hf O Hf Hf Hf O Hf O Hf O O O O O O Ti Hg O O O O O Ti Ti O O Ti O Hg O Ti Ti", "tags": "1001101011100111000101100011100111001000000110010111100010001011001111101211211111111112221221112222222121112221222121212221111122212112222111221111111111111111111111", "positions_angstrom": [[8.109, 1.875, 11.034], [8.084, 5.656, 6.58], [2.458, 1.23, 7.776], [1.085, 5.344, 13.65], [4.234, 6.163, 9.911], [4.621, 7.228, 5.485], [2.269, 3.025, 9.902], [8.967, 0.831, 7.164], [4.026, 7.739, 11.999], [5.932, 7.986, 10.272], [1.61, 2.076, 11.079], [7.81, 8.662, 6.781], [7.625, 8.585, 8.414], [8.287, 6.407, 10.649], [2.428, 7.572, 12.15], [6.607, 9.194, 9.524], [8.011, 5.58, 8.208], [2.859, 3.557, 5.747], [8.404, 7.239, 6.253], [7.38, 5.315, 11.449], [5.014, 1.647, 7.222], [8.527, 0.223, 13.038], [1.538, 3.83, 13.955], [6.356, 9.006, 6.149], [0.539, 3.223, 7.944], [4.599, 8.04, 7.948], [6.676, 2.667, 10.934], [9.609, 4.326, 10.031], [6.061, 6.059, 12.017], [5.016, 5.669, 5.899], [3.93, 6.607, 8.374], [7.222, 10.019, 10.762], [1.239, 7.387, 9.22], [2.266, 6.382, 13.251], [9.648, 1.973, 6.215], [4.716, 5.544, 7.476], [1.366, 0.737, 10.218], [10.43, 6.488, 8.932], [6.643, 5.344, 5.815], [5.637, 10.237, 8.738], [2.336, 6.854, 8.132], [2.965, 3.714, 7.358], [6.07, 1.26, 8.369], [6.82, 4.193, 10.428], [5.06, 6.945, 11.072], [10.417, 3.417, 6.425], [4.815, 8.59, 6.419], [8.606, 0.817, 14.546], [9.85, 0.458, 8.458], [5.551, 9.968, 13.528], [9.743, 10.076, 10.866], [0.204, 2.695, 11.692], [1.743, 7.184, 10.739], [3.967, 4.629, 5.152], [7.546, 1.38, 7.722], [0.984, 8.976, 9.024], [8.432, 0.316, 11.442], [3.644, 0.997, 6.634], [3.87, 9.921, 6.204], [9.304, 4.615, 6.195], [5.944, 2.639, 12.395], [1.226, 3.705, 5.443], [9.096, 5.733, 9.397], [9.858, 4.085, 11.61], [8.76, 9.914, 6.376], [3.258, 1.998, 5.387], [0.236, 10.281, 9.61], [4.901, 10.074, 16.218], [5.798, 2.044, 9.741], [8.387, 4.381, 12.38], [2.525, 1.773, 12.358], [2.073, 2.758, 8.31], [8.386, 5.092, 16.41], [3.105, 9.478, 21.82], [8.43, 4.034, 18.165], [8.304, 8.109, 20.0], [1.353, 8.364, 22.105], [1.174, 8.099, 19.803], [1.419, 0.318, 19.718], [0.308, 5.962, 14.925], [10.092, 10.359, 18.041], [3.101, 5.08, 18.01], [4.856, 2.865, 19.981], [10.325, 5.356, 17.853], [3.138, 1.415, 19.513], [3.095, 6.602, 19.506], [6.663, 2.996, 18.031], [10.104, 0.451, 23.208], [8.352, 4.548, 23.634], [4.851, 4.548, 23.642], [6.128, 5.611, 17.571], [8.355, 1.743, 23.583], [1.355, 9.802, 23.632], [4.817, 0.297, 19.746], [3.718, 2.458, 17.743], [1.335, 5.573, 19.784], [10.102, 9.478, 21.819], [8.352, 9.8, 23.634], [4.853, 6.991, 23.584], [3.104, 5.698, 23.21], [10.1, 1.701, 21.623], [3.105, 0.448, 23.211], [1.35, 6.992, 23.577], [8.319, 2.831, 19.996], [1.349, 1.744, 23.58], [10.115, 1.34, 19.528], [10.068, 6.666, 19.522], [10.004, 2.796, 18.132], [6.603, 0.449, 23.21], [3.106, 4.228, 21.819], [8.351, 3.113, 22.108], [8.371, 10.812, 19.848], [6.599, 4.229, 21.821], [3.105, 1.702, 21.628], [4.854, 9.799, 23.637], [1.32, 4.07, 18.215], [6.598, 6.952, 21.628], [3.048, 10.575, 17.82], [6.601, 9.48, 21.818], [1.528, 2.854, 19.834], [10.103, 6.951, 21.624], [8.352, 8.364, 22.108], [6.602, 5.697, 23.212], [1.425, 9.306, 18.163], [4.924, 8.086, 19.976], [8.29, 9.406, 18.355], [2.531, 0.979, 15.128], [4.889, 9.366, 18.303], [1.356, 4.55, 23.634], [3.104, 6.952, 21.626], [4.856, 1.742, 23.586], [4.889, 5.543, 19.793], [8.354, 6.99, 23.578], [4.895, 4.117, 18.33], [6.549, 6.77, 19.466], [10.104, 4.226, 21.819], [4.853, 8.361, 22.109], [1.355, 3.113, 22.107], [10.104, 5.698, 23.207], [3.205, 8.056, 18.124], [6.65, 1.524, 19.531], [6.584, 8.149, 17.973], [4.852, 3.111, 22.111], [6.602, 1.703, 21.626], [1.868, 8.992, 12.692], [1.414, 3.048, 16.444], [7.877, 10.166, 15.462], [6.264, 4.782, 14.704], [8.252, 5.545, 19.49], [1.204, 2.294, 14.895], [1.397, 8.837, 14.621], [7.74, 2.201, 14.659], [5.794, 7.588, 15.236], [10.142, 1.256, 14.873], [6.654, 10.631, 18.071], [0.222, 5.265, 12.282], [6.232, 3.046, 14.196], [3.882, 1.194, 16.27], [9.493, 7.707, 17.867], [4.956, 2.253, 15.22], [6.792, 6.132, 15.823], [0.862, 8.396, 16.448], [4.003, 0.488, 12.759], [8.308, 7.276, 15.416], [6.178, 9.35, 15.038], [9.688, 6.564, 16.262]]}, "run_times": ["melt and quench of 2 cells with the learned potential PET-MAD, 64 runs (166 atoms): 3,304 to 5,383 s each on 4 vCPUs (AMD EPYC, Intel Xeon).", "r²SCAN relaxation, 123 runs (166 atoms): 114 to 1,283 s each on 16 vCPUs (AMD EPYC, Intel Xeon).", "HSE06 single point, 4 runs (166 atoms): 434 to 530 s each on 16 vCPUs (AMD EPYC)."]}